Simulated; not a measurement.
{"fragment": "Ti(CH3)Cl", "formula": "TiCH3Cl", "face": "Al₃Ti(110)", "about": "Part of a network of reactions for the thermal atomic layer deposition of Al3Ti on itself. The slab was cut from the crystal at rev-vdW-DF2's lattice (a = 3.833, c = 8.610 Å), and is 8.1 Å thick, with its lowest 57% of atoms held and Al outermost. In rev-vdW-DF2 it had the lowest surface energy of 23 endings of 9 low-index faces that aren't polar, each in its smallest cell, at chemical potentials midway between those of the film's equilibria with its two neighbouring solids. In rev-vdW-DF2's tests of this slab with Cl, CO and an adatom, a finer k-mesh than the energies' moved an energy of adsorption by up to 0.03 eV (1.9%), a wider cell (where the site was the same) by 0.007 eV (0.5%), and more held layers by 0.07 eV (4.5%), where the percentages are of those energies' mean size.", "method": "Plane-wave PAW DFT. rev-vdW-DF2 made the structures and vibrations, from starts that learned potentials proposed, and r²SCAN+rVV10, optB88-vdW and RPBE are single points on those structures. optB88-vdW is close kin to rev-vdW-DF2, so their agreement shows little, and RPBE has no dispersion, so it binds large fragments too weakly. A star marks what is adsorbed. Each fragment is alone in its cell on a clean face, where a film that grows is crowded and rough. Energies are electronic, with no zero-point energy unless they say so. The slab is Al66Ti18, with its lowest 48 atoms held, in a cell of 1.40 nm² by 25 Å, with a dipole correction. Its k-mesh is 2×2 shifted for structures and 3×3 shifted for energies, which are extrapolated from a Gaussian smearing of 0.2 eV. Each energy had a search for lower electronic states. rev-vdW-DF2's also tested for a magnet, and the other methods have spin only where it found one. Free molecules and solids were relaxed in rev-vdW-DF2 too, in cells and meshes of their own, and each method has one cutoff for them and the slab. Atoms count as bonded within 1.22 times the sum of their covalent radii plus 0.1 Å, and hollows of different stacking aren't told apart. Wavenumbers are with the slab held still, so by the reduced mass the stretch of a bond to one of its atoms is too low, by up to about half where that atom is much the lighter.", "search": "The learned potential PET-MAD relaxed 112 starts, which were made by docking it at random sites. It then tried 64 changes to the lowest. Another learned potential relaxed 144 more starts. DFT relaxed 5 of the proposed structures.", "known_errors": ["Against 9 binding energies of H, O and small molecules on Ru, Rh and Ir, derived from measurements, the mean absolute error was 0.33 eV (29% of the mean size) in rev-vdW-DF2, 0.49 (43%) in r²SCAN+rVV10, 0.33 (29%) in optB88-vdW and 0.29 (25%) in RPBE. In rev-vdW-DF2, all of them were too strong. RPBE's error is mostly that of NH₃ and two alkanes, which it binds too weakly or not at all. In rev-vdW-DF2, 7 differences between them of over 0.2 eV (0.61 on average) were 25% off, and 100% had the right sign. So rev-vdW-DF2 missed our pass mark (0.2 eV and 25%, with differences under 50% off and 85% right in sign). Trends between faces are barely tested. No measured case had a halogen, a precursor or a large ligand, or was on Mo or a compound.", "In all 26 whole reactions that were checked against tabulated enthalpies (of metal halides, carbonyls and RuO₄), all four methods put the way from the gaseous precursor to the film too far uphill, by a mean 1.6 to 1.9 eV a molecule (47% to 57% of the mean size). Their spread doesn't show this error, and how it's shared among the steps is unknown.", "A random 75 early fragments were searched again, about three times as hard and from another seed. In rev-vdW-DF2 that found a state over 0.1 eV lower (3% of a mean formation energy) in 6 of them, by at most 0.8 eV. The larger ones among them had had about 50 to 65 starts on PET-MAD, where later ones have 112."], "formation_energy_eV": {"reaction": "Ti(solid) + CH4(g) + HCl(g) → Ti(CH3)Cl* + H2(g)", "rev-vdW-DF2": -1.58, "r²SCAN+rVV10": -1.76, "optB88-vdW": -1.67, "RPBE": -0.97, "range": "0.79 eV, 53% of their mean size (0.18 eV without RPBE)", "signs": "agree"}, "in_rev-vdW-DF2": {"bonded": "Ti to 4 Al and 1 Ti; C to 1 Al; Cl to 1 Al", "bonds_to_the_slab_Å": {"Ti1–Ti(s)": [2.6], "Ti1–Al(s)": [2.72, 2.81, 2.85, 2.92], "C2–Al(s)": [2.22], "Cl6–Al(s)": [2.52]}, "own_bonds_Å": {"Ti1–C2": 2.14, "C2–H3": 1.1, "C2–H4": 1.12, "C2–H5": 1.12, "Ti1–Cl6": 2.35}, "bader_charge_e": -0.47, "bader_charges_e": {"Ti1": 0.95, "C2": -0.72, "H3": 0.06, "H4": -0.0, "H5": -0.01, "Cl6": -0.75}, "work_function_eV": {"clean": 4.3, "with_it": 4.11}, "d_band_centre_of_the_bonded_atoms_when_clean_eV": 1.23, "largest_move_of_a_slab_atom_Å": 0.12, "wavenumbers_cm-1": "59 93 101 121 160 193 258 329 345 401 547 575 1137 1359 1393 2740 2836 3025", "poses_and_their_eV_above_it_on_the_structures_mesh": [["Ti to 4 Al and 1 Ti; C to 1 Al; Cl to 1 Al", 0.0], ["Ti to 5 Al; C to 1 Al", 0.17]], "structure_Å": "Ti1 0.00 0.00 1.26; C2 1.34 -1.37 2.22; H3 2.03 -2.18 2.51; H4 0.46 -1.47 2.90; H5 1.88 -0.41 2.44; Cl6 -1.48 1.40 2.44; Ti(s) -0.07 0.08 -1.34; Al(s) -1.45 -2.07 0.04; Al(s) 1.32 2.22 0.04; Al(s) 1.32 -2.09 0.12; Al(s) -1.45 2.23 0.06"}, "run_times": ["a search for a fragment's poses with the learned potential PET-MAD (90 atoms): 484 s on 16 vCPUs (AMD EPYC).", "relaxations with a learned potential, and not DFT (90 atoms): 20 s on one shared H100.", "rev-vdW-DF2 relaxation of a slab, 6 runs (84 to 90 atoms): 22 to 325 s each on 16 vCPUs (AMD EPYC).", "rev-vdW-DF2 single point on a slab, with a search for lower electronic states, 3 runs (84 to 90 atoms): 16 to 228 s each on 16 vCPUs (AMD EPYC).", "r²SCAN+rVV10 single point on a slab, with a search for lower electronic states, 2 runs (84 to 90 atoms): 87 to 216 s each on 16 vCPUs (AMD EPYC, Intel Xeon).", "optB88-vdW single point on a slab, with a search for lower electronic states, 2 runs (84 to 90 atoms): 23 to 49 s each on 16 vCPUs (AMD EPYC, Intel Xeon).", "RPBE single point on a slab, with a search for lower electronic states, 2 runs (84 to 90 atoms): 21 to 29 s each on 16 vCPUs (AMD EPYC).", "rev-vdW-DF2 force constants of an adsorbate by finite differences in the DFT code (90 atoms): 541 s on 16 vCPUs (AMD EPYC)."]}